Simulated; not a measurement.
{"formula": "Ba2TiNbS6", "space_group": "R-3m", "property": "band gap under pressure", "method": {"name": "r²SCAN, from cells of slightly less and more volume with the shape and atoms relaxed, at 0 K", "program": "dft", "known_error": "In our tests of r²SCAN on nine mostly stiff crystals without moments, the gap's dE/d ln V was on average 1.0 eV from the measured one and its dE/dP 7 meV per GPa, though a soft crystal's error per GPa can be many times that."}, "caution": "Some of these results are doubtful; see the notes after them.", "values": {"gap_slope_with_pressure_meV_per_GPa": -29.8, "gap_slope_with_log_volume_eV": 1.78, "least_direct_gap_slope_with_log_volume_eV": 1.12, "hydrostatic_bulk_modulus_GPa": 59.8}, "structure": {"cell": {"a": 6.875, "c": 34.123}, "sites": [["Ba", "6c", 0, 0, 0.1226], ["Ba", "6c", 0, 0, 0.2938], ["Ti", "6c", 0, 0, 0.4187], ["Nb", "3a", 0, 0, 0], ["Nb", "3b", 0, 0, 0.5], ["S", "18h", 0.1656, 0.8344, 0.2095], ["S", "18h", 0.1661, 0.8339, 0.6256]], "relaxed_in": "r²SCAN", "starting_structure": "a calculated one from the Alexandria database"}, "ground_state": {"method": "r²SCAN", "program": "dft", "energy_above_hull_meV_per_atom": 27, "band_gap_eV": 0.23, "magnetic_order": "none"}, "notes_on_the_results": {"notes": ["With 1% less and more volume (steps of 0.01 in ln V), and the shape and atoms relaxed, the pressure changes by +0.62 and −0.58 GPa, which is a bulk modulus of 59.8 GPa. Each 1% of volume changes a by 0.35% and c by 0.29%.", "The r²SCAN gap changes by −18 meV when squeezed and by +18 meV when stretched, so dE/d ln V is 1.78 eV and dE/dP is −29.8 meV per GPa.", "The least direct gap changes by −11 meV when squeezed and by +11 meV when stretched, so its dE/d ln V is 1.12 eV and its dE/dP is −18.7 meV per GPa.", "Its elastic constants didn't settle whether the structure is mechanically stable, and these results are for it with its symmetry kept.", "The remaining notes are on the crystal's structure and ground state.", "Another structure of this formula, one from our own calculations in space group P-3m1, lies 27 meV per atom below the crystal.", "In r²SCAN, a gap as narrow as this crystal's is often half the real one, or less."]}, "run_times": {"this_property": ["r²SCAN relaxation in a fixed cell, 5 runs (20 atoms, 108 k-points): from 7 s (1 step) to 48 s (5 steps) on 16 vCPUs, summing to 1.7 min.", "r²SCAN single point with band energies, 3 runs (20 atoms, bands at 39 k-points): from 8 s to 12 s (both of those: 49 k-points) on 16 vCPUs (AMD EPYC), summing to 30 s.", "Together these used 35 vCPU-minutes."]}}